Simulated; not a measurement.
{"step": "Mo(N(CH3)2)4* → Mo(CH3NCH2)(N(CH3)2)3* + H*", "covered_by": "NH*, 18 in the cell, or 10.8 a nm²", "face": "Mo(321)", "about": "Part of a network of reactions for the thermal atomic layer deposition of Mo on itself. The slab was cut from the crystal at rev-vdW-DF2's lattice (a = 3.149 Å), and is 8.2 Å thick, with its lowest 45% of atoms held. It has narrow (110) terraces, between close-packed steps. In rev-vdW-DF2's tests of this slab with Cl, CO and an adatom, a finer k-mesh than the energies' moved an energy of adsorption by up to 0.02 eV (0.9%), a wider cell (where the site was the same) by 0.010 eV (0.5%), and more held layers by 0.007 eV (0.4%), where the percentages are of those energies' mean size.", "method": "Plane-wave PAW DFT in our DFT code. rev-vdW-DF2 made the structures and vibrations, from starts that learned potentials proposed, and r²SCAN+rVV10, optB88-vdW and RPBE are single points on those structures. optB88-vdW is close kin to rev-vdW-DF2, so their agreement shows little. RPBE has no dispersion, so it binds large fragments too weakly, to the slab and to each other. A star marks what is adsorbed. Energies are electronic, with no zero-point energy unless they say so. PET-MAD ran with D3 dispersion. The slab is Mo99, with its lowest 45 atoms held, in a cell of 1.67 nm² by 30 Å, with a dipole correction. Its k-mesh is 2×2 shifted for structures and 2×2 shifted for energies, which are extrapolated from a Gaussian smearing of 0.2 eV. Each energy had a search for lower electronic states. rev-vdW-DF2's also tested for a magnet, and the other methods have spin only where it found one. In a bond or a structure the slab's atoms are marked (s) and the layer's (l), and z is from the slab's highest atom under the layer alone. Atoms count as bonded within 1.22 times the sum of their covalent radii plus 0.1 Å, and hollows of different stacking aren't told apart. Wavenumbers are with the slab held still, so by the reduced mass the stretch of a bond to one of its atoms is too low, by up to about half where that atom is much the lighter. The layer is held still too, so the stretch of a heavy atom's bond to one of its light atoms can be several times too low. The layer's copies are spectators, and whatever the equation names is added to them. Every structure has that same count, which stay whole on the slab but are arranged anew, and its energy is taken against the layer alone, as its own search arranged it, which needn't be the lowest way. What is added can squeeze the spectators into the rest of a small cell, which can cost more than on a wide face at this coverage. Only a metal atom that is added, bare or in a complex, may bond to spectators, and not if one of its ligands is their like. Any other bond to one counts as another species, and so as another step. Whether such a layer would form, or last at a process's temperature, isn't tested here. Each reactant and product is at its lowest found, in a cell of its own with the whole layer. But Mo(N(CH3)2)4* was sought by landing the free molecule, so a lower form may lie behind a barrier. A path may pass through such a form, and the values still count from the given one.", "the_layer_alone_in_rev-vdW-DF2": {"copies_by_their_bonds": {"N to 3 Mo": 18}}, "search": "The learned potential PET-MAD began 18 scans and 40 guesses with the bonds half made, tried tops in 112 further arrangements of the spectators, and refined the lowest. A further search put DFT's top on the clean face among the spectators. DFT tried only the lowest few paths, and a lower one may exist. Moves between sites, of the spectators too, are taken to be faster than the step.", "known_errors": ["Against 15 barriers of small molecules on Ru, Rh, Ir and NiAl, derived from measurements (three are those of functionals that match molecular beams, one of them RPBE), the mean absolute error was 0.41 eV (46% of the mean size) in rev-vdW-DF2, 0.50 (55%) in r²SCAN+rVV10, 0.35 (39%) in optB88-vdW and 0.16 (18%) in RPBE. On average rev-vdW-DF2 put the 7 from the gas 0.56 eV (77%) too low, the 5 splittings on the surface 0.29 eV (31%) too low and the 3 recombinations 0.28 eV (22%) too high. In rev-vdW-DF2, 29 differences between them of over 0.2 eV (0.87 on average) were 58% off, and 86% had the right sign. So rev-vdW-DF2 missed our pass mark (0.2 eV and 25%, with differences under 50% off and 85% right in sign). RPBE met it. Trends between faces are barely tested. No measured case had a halogen, a precursor or a large ligand, or was on Mo or a silicide.", "In all 26 whole reactions that were checked against tabulated enthalpies (of metal halides, carbonyls and RuO₄), all four methods put the way from the gaseous precursor to the film too far uphill, by a mean 1.6 to 1.9 eV a molecule (47% to 57% of the mean size). Their spread doesn't show this error, and how it's shared among the steps is unknown.", "That check is of clean faces. Among spectators only two values were checked, water's binding among O on Ru and CO's barrier to burning among O on Rh (with 0.44 of a layer, against the measured 0.5), and the mean absolute error was 0.18 eV (20% of the mean size) in rev-vdW-DF2, 0.33 (37%) in r²SCAN+rVV10, 0.18 (21%) in optB88-vdW and 0.27 (30%) in RPBE. These are too few for a pass.", "A lower arrangement may exist. A fragment that is no step's reactant has seldom had such a start.", "Of 161 random states and tops on covered faces, a search twice as long from another seed found one lower by over 0.1 eV for 29 (18%), by 1.12 eV at most, and only a higher one for 25. It found one for 1 of the 2 that had none.", "In 14 random cases with no spin in the narrower cells, VASP's r²SCAN+rVV10 gave the saddles' heights over their two ends within 0.008 eV of this program's on average (1.0% of their mean size), and 0.04 eV at worst."], "outcome": "The top is a saddle that was converged on DFT's forces, with a negative curvature along its mode. DFT relaxations from its two sides gave the structures before and after it. Those could stop at 0.05 eV/Å, so either may be a shelf and no true minimum.", "top_above_the_reactants_eV": {"covered": {"rev-vdW-DF2": 0.84, "r²SCAN+rVV10": 0.85, "optB88-vdW": 0.89, "RPBE": 1.43, "range": "0.59 eV, 59% of their mean size (0.05 eV without RPBE)"}, "clean": {"rev-vdW-DF2": 0.48, "r²SCAN+rVV10": 0.54, "optB88-vdW": 0.52, "RPBE": 0.57}}, "top_above_the_free_molecule_eV": {"covered": {"rev-vdW-DF2": 0.17, "r²SCAN+rVV10": 0.02, "optB88-vdW": 0.0, "RPBE": 1.8, "range": "1.80 eV, 362% of their mean size (0.17 eV without RPBE)", "signs": "too near zero to tell"}, "clean": {"rev-vdW-DF2": -3.83, "r²SCAN+rVV10": -4.27, "optB88-vdW": -3.74, "RPBE": -0.37}}, "rise_of_the_top_from_the_clean_face_eV": {"rev-vdW-DF2": 4.0, "r²SCAN+rVV10": 4.28, "optB88-vdW": 3.74, "RPBE": 2.17, "range": "2.11 eV, 59% of their mean size (0.54 eV without RPBE)", "signs": "agree"}, "rates": {"about": "By transition-state theory, at kT/h over the highest in free energy of the top and the two sides, with no tunnelling, diffusion or count of equivalent paths. Where two fragments meet, a constant is per site, and is to be multiplied by both coverages. The adsorbate's atoms vibrate harmonically on a rigid slab, with imaginary modes and those under 50 cm⁻¹ raised to that, which understates the entropy of what is loosely bound. They leave out the layer's own vibrations and the entropy of its arrangements. The products apart have no energy here, so no rise to them is counted.", "°C": [200, 300, 400], "forward": {"rev-vdW-DF2_zero_point_change_to_the_top_eV": -0.14, "rev-vdW-DF2_prefactor_over_the_top_at_300_°C_per_s": "5.0e+11", "log10_rate_constant_per_s": {"rev-vdW-DF2": [4.3, 5.6, 6.5], "r²SCAN+rVV10": [4.1, 5.4, 6.4], "optB88-vdW": [3.7, 5.1, 6.1], "RPBE": [-2.1, 0.3, 2.1], "range": [6.4, 5.3, 4.4], "range_without_RPBE": [0.6, 0.5, 0.4]}}, "from_the_gas": {"about": "Of an ideal gas that is trapped at every collision, and then either leaves or takes this step, on 15 sites a nm². It assumes a free way to where the path begins, which may be a ready hole in the layer, so the real chance may be orders of magnitude lower.", "collisions_per_site_and_s_at_10_Pa": [4900.0, 4400.0, 4100.0], "log10_chance_per_collision_if_the_way_in_is_free": {"rev-vdW-DF2": [-6.8, -6.5, -6.3], "r²SCAN+rVV10": [-5.1, -5.2, -5.1], "optB88-vdW": [-4.9, -5.0, -5.0], "RPBE": [-24.1, -20.8, -18.5], "range": [19.2, 15.8, 13.5], "range_without_RPBE": [1.9, 1.5, 1.3]}}}, "in_rev-vdW-DF2": {"apart": {"Mo(N(CH3)2)4*": "no bond to the slab"}, "along_the_path": {"before": {"eV_against_the_top_on_the_structures_mesh": -0.87, "parting_C11–H12_Å": 1.11, "bonded": "it lies clear of the slab"}, "top": {"eV_against_the_top_on_the_structures_mesh": 0.0, "parting_C11–H12_Å": 1.53, "bonded": "C to 1 Mo; H to 1 Mo"}, "after": {"eV_against_the_top_on_the_structures_mesh": -0.58, "parting_C11–H12_Å": 2.45, "bonded": "C to 1 Mo; H to 2 Mo"}}, "at_the_top": {"bonds_to_the_slab_Å": {"C11–Mo(s)": [2.42], "H12–Mo(s)": [1.81]}, "own_bonds_Å": {"Mo1–N6": 1.94, "C2–N6": 1.46, "N6–C7": 1.46, "Mo1–N15": 1.96, "C11–N15": 1.45, "N15–C16": 1.45, "Mo1–N24": 1.98, "C20–N24": 1.46, "N24–C25": 1.46, "Mo1–N33": 1.94, "C29–N33": 1.46, "N33–C34": 1.46}, "bader_charge_e": -0.29, "bader_charges_e": {"Mo1": 1.77, "C2": 0.32, "N6": -1.04, "C7": 0.33, "C11": 0.13, "N15": -1.07, "C16": 0.33, "C20": 0.33, "N24": -1.07, "C25": 0.3, "C29": 0.33, "N33": -1.03, "C34": 0.32}, "work_function_eV": {"the_layer_alone": 2.89, "with_it": 2.63}, "wavenumbers_cm-1": "1011i 26 36 44 49 59 62 80 84 93 98 106 116 124 158 169 170 189 198 206 210 215 221 232 244 258 273 290 293 327 338 344 350 367 437 535 548 561 577 654 881 900 914 922 960 1009 1012 1023 1030 1049 1053 1055 1074 1091 1097 1105 1107 1123 1132 1140 1160 1210 1214 1217 1239 1367 1373 1375 1378 1383 1396 1398 1402 1416 1417 1418 1423 1427 1429 1432 1433 1435 1438 1440 1445 1451 1453 1666 2788 2839 2841 2843 2857 2864 2867 2869 2870 2873 2878 2888 2898 2902 2909 2910 2958 2979 2994 3000 3008 3009 3014", "to_the_nearest_spectators_Å": ["H26–H(l) 2.05", "H26–H(l) 2.20", "N24–H(l) 2.21"], "structure_Å": "Mo1 0.00 0.00 4.67; C2 -1.69 1.96 6.19; H3 -0.80 1.89 6.83; H4 -1.76 3.00 5.80; H5 -2.59 1.79 6.82; N6 -1.62 0.98 5.11; C7 -2.77 1.07 4.23; H8 -3.71 0.82 4.77; H9 -2.90 2.10 3.81; H10 -2.67 0.38 3.38; C11 0.40 1.74 2.59; H12 1.59 2.03 1.66; H13 -0.01 2.75 2.81; H14 -0.44 1.04 2.38; N15 1.18 1.22 3.69; C16 2.16 2.16 4.20; H17 1.70 3.13 4.48; H18 2.91 2.39 3.42; H19 2.68 1.74 5.07; C20 -1.30 -2.63 3.89; H21 -2.24 -2.07 3.97; H22 -1.39 -3.32 3.03; H23 -1.19 -3.26 4.80; N24 -0.18 -1.72 3.71; C25 1.08 -2.45 3.58; H26 1.10 -3.07 2.67; H27 1.93 -1.74 3.51; H28 1.27 -3.12 4.44; C29 1.98 -0.76 6.82; H30 2.18 -1.82 7.06; H31 2.65 -0.46 5.99; H32 2.25 -0.16 7.71; N33 0.59 -0.53 6.44; C34 -0.32 -1.01 7.48; H35 -0.15 -0.48 8.43; H36 -0.17 -2.09 7.68; H37 -1.36 -0.85 7.17; Mo(s) 0.60 1.71 0.18; H(l) 0.07 -3.89 1.09; H(l) 2.50 -2.50 1.08; H(l) -0.76 -1.55 1.59"}}, "notes": ["Mo(N(CH3)2)4* is bound differently on the clean face (Mo to 4 Mo; N to 1 Mo (×3); C to 1 Mo (×2)), so the two faces' values are of unlike states.", "The two faces' tops are bound in unlike ways, so their difference includes a change of path.", "In RPBE the reactant lies above the free molecule at this structure, so barriers and rates from that state mean little there."], "doubts": ["Some of these results are doubtful; see the notes after them."], "notes_on_the_results": {"doubts": ["In rev-vdW-DF2 1 of 4 starts of Mo(N(CH3)2)4* on the clean face didn't stay as they were. The lowest of those became Mo(N(CH3)2)2* + 2 N(CH3)2*, 1.67 eV below the given state, which may be short-lived."]}, "run_times": ["a search for a fragment's layers with the learned potential PET-MAD (171 atoms): 4,834 s on 16 vCPUs (Intel Xeon).", "anneals by molecular dynamics, and relaxations with a learned potential, and not DFT (135 atoms): 93 s on one shared H100.", "relaxations with a learned potential, and not DFT (135 atoms): 2 s on one shared H100.", "rev-vdW-DF2 relaxation of a slab in our DFT code, 4 runs (135 atoms): 174 to 371 s each on 16 vCPUs (AMD EPYC, Intel Xeon).", "rev-vdW-DF2 single point on a slab in our DFT code, with a search for lower electronic states, 4 runs (135 to 172 atoms): 61 to 1,195 s each on 16 vCPUs (AMD EPYC).", "a search for a fragment's poses with the learned potential PET-MAD (136 atoms): 3,778 s on 16 vCPUs (Intel Xeon).", "a search for a step's saddles with the learned potential PET-MAD, 3 runs (136 to 172 atoms): 1,474 to 3,306 s each on 16 vCPUs (AMD EPYC).", "a search for a fragment's poses among spectators with the learned potential PET-MAD (172 atoms): 961 s on 16 vCPUs (Intel Xeon).", "rev-vdW-DF2 search for a saddle and its ends in our DFT code, with the learned potential PET-MAD choosing the steps (172 atoms): 7,136 s on 16 vCPUs (Intel Xeon).", "r²SCAN+rVV10 single point on a slab in our DFT code, with a search for lower electronic states, 2 runs (135 to 172 atoms): 407 to 1,776 s each on 16 vCPUs (Intel Xeon).", "optB88-vdW single point on a slab in our DFT code, with a search for lower electronic states, 2 runs (135 to 172 atoms): 78 to 89 s each on 16 vCPUs (AMD EPYC).", "RPBE single point on a slab in our DFT code, with a search for lower electronic states, 2 runs (135 to 172 atoms): 64 to 78 s each on 16 vCPUs (AMD EPYC, Intel Xeon).", "rev-vdW-DF2 force constants of an adsorbate by finite differences in our DFT code, 7 runs (172 atoms): 1,184 to 2,990 s each on 16 vCPUs (AMD EPYC, Intel Xeon)."]}